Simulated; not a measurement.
{"material": "amorphous Si₅₀Al₃₈B₁₂ oxynitride with 32% N", "family": "silicate glasses and oxynitrides", "design": {"base": "Si", "second": "B", "second_percent": 12, "third": "Al", "third_percent": 38, "fourth": null, "fourth_percent": 0, "nitrogen": 32}, "nominal_atomic_percent": {"Al": 15.15, "B": 4.78, "N": 19.24, "O": 40.89, "Si": 19.93}, "method": "One cell of this glass, which learned potentials quenched from the melt and DFT then relaxed. One cell's values scatter about the glass's. Springs kept the hot anions from pairing. So fast a quench leaves more disorder than a real glass has, and the composition may really crystallise or unmix. VASP then calculated the cells in r²SCAN+rVV10 at one k-point, without spin. A cell counts as relaxed if no force is over 0.15 eV/Å. A learned potential proposes how the ions follow a strain or a field, and directions in which it slides are pinned. That can leave one cell's modulus a fifth too high. The moduli are Voigt's averages, an upper bound. Neighbours are counted within 1.32 times the cation's usual distance to its three nearest anions, and their means are over the cations. The mean bond length averages each kind of bond's median. The formation energy is from the elements' crystals and molecules, whose runs had their own cutoff and k-meshes, with no correction. The electrons' responses are plain r²SCAN's. The spectrum is of independent electrons on a finer mesh, with the empty bands raised by HSE06's shift. Tauc's line is fitted where α is 30,000 to 200,000 per cm, and no gap is given where it ends well below the cells' lowest transitions. The index is at 633 nm, from ε∞ in a finite field, with that spectrum's dispersion.", "check_against_measurements": {"summary": "Against measurements on dense films and bulk glasses of oxides and oxynitrides, this method's mean error, and its root-mean-square error in a change, were: density 1% low and 5% (45 cases); Young's modulus 18% low and 21% (29 cases); index 1% high and 3% (34 cases); dielectric constant κ 3% low and 37% (76 cases); Tauc gap 13% low and 23% (31 cases, and 1 with no value). Over amorphous materials of all sorts, they were 1% high and 2% for 50 bond lengths, and 1% high and 13% for 53 coordination numbers. No formation energy or thermal conductivity was compared.", "properties": {"density": {"bar": "met", "least_change_taken_as_resolved": "12%"}, "Young's modulus": {"bar": "missed, with an error in a change of 21% (23% among films), against a bar of 11% and 64% for predicting no change", "least_change_taken_as_resolved": "26%"}, "refractive index": {"bar": "missed, with an error in a change of 4.1% among films, against a bar of 3.5% and 19% for predicting no change", "least_change_taken_as_resolved": "7%"}, "dielectric constant κ": {"bar": "missed, with an error in a change of 37% (45% among films), against a bar of 15% and 90% for predicting no change", "least_change_taken_as_resolved": "57%"}, "Tauc gap": {"bar": "missed, with an error in a change of 23%, against a bar of 9% and 39% for predicting no change", "least_change_taken_as_resolved": "26%"}, "mean bond length": {"bar": "missed, with an error in a change of 2.7% among films, against a bar of 2% and 22% for predicting no change", "least_change_taken_as_resolved": "4%"}, "mean coordination number": {"bar": "missed, with an error in a change of 13% (15% among films), against a bar of 10% and 69% for predicting no change", "least_change_taken_as_resolved": "17%"}}}, "caution": "Some of these results are doubtful; see the notes after them.", "atoms_in_the_cell": {"Al": 15, "B": 4, "N": 19, "O": 40, "Si": 20}, "density_g_per_cm3": 2.711, "youngs_modulus_gpa": 144.962, "mean_coordination": 4.077, "mean_bond_length_angstrom": 1.721, "formation_energy_ev_per_atom": -2.313, "static_dielectric_constant": 6.566, "refractive_index": 1.705, "tauc_gap_ev": 5.204, "bulk_modulus_gpa": 103.265, "shear_modulus_gpa": 57.25, "electronic_dielectric_constant": 2.853, "hse06_gap_between_levels_at_gamma_ev": 4.844, "failures": [], "structure_from_the_learned_potential": {"cubic_cell_side_angstrom": 10.556, "positions_angstrom": {"Al": [[1.601, 9.597, 7.611], [9.802, 9.601, 2.307], [7.351, 8.665, 2.66], [0.318, 6.793, 5.266], [0.084, 1.648, 0.24], [2.879, 1.84, 7.791], [3.74, 4.761, 0.293], [7.254, 0.55, 0.853], [4.202, 9.27, 6.924], [2.553, 3.069, 2.679], [9.17, 4.2, 1.196], [9.049, 4.912, 6.029], [0.335, 1.533, 7.6], [5.25, 2.622, 8.859], [1.494, 3.666, 5.257]], "B": [[1.526, 3.583, 0.451], [2.563, 7.013, 6.322], [1.968, 5.657, 9.448], [1.362, 5.317, 7.157]], "N": [[1.303, 1.218, 9.192], [0.402, 4.965, 6.137], [2.074, 7.114, 5.007], [1.986, 2.235, 0.924], [2.137, 4.484, 1.511], [0.31, 10.526, 6.751], [3.936, 1.835, 2.98], [7.371, 5.618, 3.126], [2.773, 5.574, 6.727], [5.201, 5.283, 1.308], [4.56, 6.756, 3.656], [10.092, 10.36, 4.025], [6.51, 8.801, 4.238], [1.415, 6.541, 0.023], [10.05, 5.651, 1.966], [6.285, 6.408, 9.476], [3.256, 10.504, 0.733], [3.597, 5.908, 9.214], [4.477, 9.503, 2.573]], "O": [[8.205, 10.009, 5.929], [6.006, 10.069, 6.682], [6.373, 1.65, 1.801], [6.751, 1.928, 8.602], [8.074, 10.26, 8.512], [5.494, 5.696, 7.116], [7.361, 7.845, 7.416], [1.015, 5.682, 8.397], [1.994, 6.772, 2.627], [4.1, 9.079, 5.209], [3.118, 0.084, 7.358], [10.481, 0.807, 1.826], [1.635, 2.54, 6.701], [5.989, 10.067, 0.185], [7.814, 4.526, 0.158], [8.134, 9.992, 1.848], [1.098, 2.47, 3.83], [4.877, 8.349, 8.25], [5.254, 3.899, 9.975], [1.997, 0.072, 3.261], [3.873, 1.644, 9.309], [2.593, 8.127, 7.128], [0.248, 8.781, 1.107], [8.247, 3.728, 5.1], [8.976, 7.968, 2.905], [1.114, 8.914, 9.135], [6.365, 7.592, 1.788], [8.122, 5.435, 7.393], [2.182, 4.156, 9.793], [2.68, 4.489, 4.098], [10.55, 3.444, 0.318], [6.248, 1.007, 4.416], [9.417, 6.087, 4.599], [9.317, 2.125, 7.965], [8.57, 3.269, 2.546], [10.129, 8.202, 5.89], [6.038, 3.433, 3.682], [8.679, 1.287, 10.396], [4.169, 3.389, 7.595], [4.216, 8.017, 0.189]], "Si": [[4.641, 9.453, 0.831], [1.143, 5.878, 1.6], [4.746, 7.264, 9.421], [6.876, 6.321, 7.848], [0.622, 0.918, 3.352], [2.919, 6.201, 3.857], [8.213, 1.336, 8.799], [6.658, 10.2, 5.1], [4.08, 5.088, 7.671], [5.824, 6.239, 2.533], [2.631, 1.178, 10.338], [0.979, 8.126, 10.454], [9.961, 9.773, 5.593], [7.405, 9.419, 7.347], [4.829, 8.489, 3.917], [8.939, 6.337, 3.05], [7.585, 3.943, 3.641], [6.33, 5.065, 0.024], [5.617, 1.958, 3.174], [3.387, 0.274, 2.467]]}}, "structure_relaxed_by_dft": {"cubic_cell_side_angstrom": 10.547, "positions_angstrom": {"Al": [[1.608, 9.577, 7.579], [9.79, 9.604, 2.3], [7.354, 8.654, 2.651], [0.306, 6.784, 5.269], [0.092, 1.648, 0.237], [2.876, 1.849, 7.788], [3.737, 4.752, 0.289], [7.243, 0.555, 0.846], [4.206, 9.274, 6.927], [2.553, 3.073, 2.681], [9.166, 4.19, 1.183], [9.044, 4.882, 6.03], [0.334, 1.543, 7.594], [5.239, 2.613, 8.855], [1.499, 3.667, 5.251]], "B": [[1.531, 3.58, 0.456], [2.571, 7.001, 6.311], [1.981, 5.661, 9.441], [1.361, 5.297, 7.148]], "N": [[1.297, 1.256, 9.189], [0.397, 4.951, 6.128], [2.058, 7.104, 5.006], [1.994, 2.235, 0.936], [2.135, 4.49, 1.516], [0.312, 10.524, 6.747], [3.923, 1.827, 3.01], [7.37, 5.611, 3.12], [2.778, 5.552, 6.709], [5.195, 5.276, 1.309], [4.557, 6.746, 3.663], [10.055, 10.368, 4.024], [6.512, 8.795, 4.234], [1.417, 6.547, 0.016], [10.039, 5.649, 1.952], [6.287, 6.405, 9.474], [3.249, 10.494, 0.738], [3.6, 5.912, 9.197], [4.454, 9.488, 2.577]], "O": [[8.195, 10.004, 5.93], [5.998, 10.063, 6.676], [6.354, 1.654, 1.792], [6.738, 1.915, 8.594], [8.07, 10.246, 8.513], [5.495, 5.689, 7.115], [7.359, 7.831, 7.4], [1.025, 5.661, 8.388], [1.992, 6.779, 2.619], [4.109, 9.064, 5.216], [3.115, 0.091, 7.354], [10.459, 0.815, 1.821], [1.636, 2.55, 6.694], [5.982, 10.053, 0.187], [7.809, 4.511, 0.149], [8.122, 9.982, 1.832], [1.09, 2.473, 3.836], [4.888, 8.356, 8.249], [5.251, 3.901, 9.958], [1.976, 0.069, 3.256], [3.869, 1.633, 9.308], [2.604, 8.112, 7.126], [0.244, 8.776, 1.107], [8.234, 3.705, 5.098], [8.975, 7.964, 2.904], [1.127, 8.931, 9.122], [6.347, 7.589, 1.797], [8.125, 5.416, 7.397], [2.2, 4.155, 9.792], [2.667, 4.489, 4.084], [10.543, 3.441, 0.313], [6.258, 1.012, 4.409], [9.411, 6.065, 4.592], [9.298, 2.128, 7.934], [8.571, 3.261, 2.539], [10.112, 8.197, 5.882], [6.031, 3.438, 3.674], [8.67, 1.292, 10.384], [4.158, 3.376, 7.594], [4.207, 8.008, 0.19]], "Si": [[4.63, 9.44, 0.838], [1.141, 5.883, 1.592], [4.746, 7.259, 9.413], [6.879, 6.307, 7.85], [0.603, 0.922, 3.353], [2.911, 6.201, 3.852], [8.206, 1.338, 8.786], [6.659, 10.193, 5.096], [4.078, 5.08, 7.667], [5.819, 6.226, 2.538], [2.626, 1.179, 10.334], [0.979, 8.134, 10.437], [9.954, 9.772, 5.592], [7.394, 9.405, 7.348], [4.831, 8.48, 3.918], [8.936, 6.332, 3.045], [7.583, 3.935, 3.635], [6.326, 5.058, 0.028], [5.604, 1.962, 3.173], [3.372, 0.273, 2.474]]}}, "notes_on_the_results": {"known_limit": "Over the 6 cells of amorphous Si₅₀Al₃₈B₁₂ oxynitride with 32% N, 3 of the 29 B atoms have only two neighbours. The learned potential's fast quench often leaves such atoms, so boron's coordination here, and the properties that depend on it, needn't be a real glass's."}, "run_times": ["melt and quench on the learned potential PET-MAD-S 1.6 (with VASP's single points, to correct its pressure), 6 runs (98 to 103 atoms): 5,064 to 6,744 s each on 4 vCPUs (AMD EPYC).", "r²SCAN+rVV10 relaxation in VASP, 6 runs (98 to 103 atoms): 227 to 540 s each on 16 vCPUs (AMD EPYC, Intel Xeon).", "r²SCAN response to a field in VASP, 4 runs (98 to 103 atoms): 809 to 1,735 s each on 16 vCPUs (AMD EPYC).", "r²SCAN+rVV10 force constants in VASP, 4 runs (98 to 103 atoms): 384 to 766 s each on 16 vCPUs (AMD EPYC).", "r²SCAN+rVV10 elastic constants in VASP, 6 runs (98 to 103 atoms): 533 to 1,935 s each on 16 vCPUs (AMD EPYC).", "HSE06 levels in VASP, 4 runs (98 to 103 atoms): 105 to 137 s each on 16 vCPUs (AMD EPYC).", "r²SCAN optical spectrum in VASP, 4 runs (98 to 103 atoms): 380 to 875 s each on 16 vCPUs (AMD EPYC, Intel Xeon)."]}